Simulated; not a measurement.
{"formula": "K4MnCl6", "space_group": "Im-3m", "property": "magnetocrystalline anisotropy and orbital moments", "method": {"name": "r²SCAN with spin–orbit coupling, in the projected form, by second variation", "program": "dft", "known_error": "On insulators with first-row d³ or high-spin d⁵ ions in our tests, it missed the measured anisotropy by up to 0.35 meV per magnetic atom. On eight of those in the DFT code, second variation missed by up to 0.13 meV, which was half of that crystal's measured value, and gave the wrong sign for one with a tiny anisotropy. r²SCAN has no unique form for spins that can tilt. On 60 random magnets with small cells, in the DFT code but with older PAW data and coarser k-meshes, the spin–orbit part in its multicollinear form, which we trust less, differed from the projected form's by a median of 21%, and had the other sign for 6. In the projected form, second variation came within 10% of self-consistent runs for 56 of the 58 of those that had both."}, "notes": ["These values belong to the calculated collinear order, which may well not be the real one, and another order would have others.", "In the calculated order, spins are opposed in half of the Mn–Mn pairs at 7.61 Å and in 2/3 at 8.79 Å. The real crystal's pattern can be another.", "The anisotropy is for 0 K, and includes the dipolar energy. We haven't tested the orbital moments against measurements.", "The remaining notes are on the crystal's structure and ground state.", "A real form can lie above another if it is made at high pressure or temperature. DFT can also misrank two forms, as r²SCAN puts rutile above anatase, and hcp Co above bcc.", "In our tests on five chlorides and bromides, the gap in r²SCAN with a U was up to 1.5 eV too narrow.", "r²SCAN+U+rVV10 can choose the wrong magnetic order, or give one to a crystal that really has none."], "caution": "The crystal's structure or ground state is in some doubt; see the notes after the results.", "values": {"anisotropy_constant_MJ_per_m3": 0.0009, "anisotropy_energy_meV_per_magnetic_atom": 0.0018, "easy_axis": "[011]", "hard_axis": "[0 1 −1]", "direction_is_clear_of_the_known_error": false, "orbital_moments_μB": {"spins along [011]": {"Mn": 0.005}, "spins along a": {"Mn": 0.005}}}, "structure": {"cell": {"a": 8.789}, "sites": [["K", "8c", 0.25, 0.25, 0.25], ["Mn", "2a", 0, 0, 0], ["Cl", "12e", 0.2915, 0, 0]], "relaxed_in": "r²SCAN+U+rVV10 (U = 1.7 eV on Mn)", "starting_structure": "a calculated one from the Materials Project"}, "ground_state": {"method": "r²SCAN+U+rVV10", "program": "dft", "energy_above_hull_meV_per_atom": 65, "magnetic_order": "antiferromagnetic"}, "notes_on_the_results": {"notes": ["Spin–orbit coupling is added to the collinear state by second variation. In r²SCAN the spin moments within atomic spheres are Mn ±4.46, Cl ±0.03 μB. This calculation leaves out the U, so its moments and gap differ from the ground state's. Without spin–orbit coupling, and on a rough k-mesh, the gap is about 3.7 eV.", "The easiest direction comes out as [011]. Spins along a cost 0.0018 meV per magnetic atom more, and along [0 1 −1], the hardest, 0.0206. The barrier between the first two is K = 0.0009 MJ/m³. K is less than semilocal functionals usually miss by in an insulator, so which direction is easier isn't settled. The order has less symmetry than the crystal, and this is for the domain whose spins are reversed by the shortest step along [1 1 −1] and kept by that along [111].", "In meV per magnetic atom, the energy along a less that along [011] is made of −0.0003 from spin–orbit coupling in second variation and +0.0021 from the dipolar fields between the atoms (without a sample's shape). Half the change in each element's spin–orbit energy is K +0.0000, Mn −0.0003, Cl +0.0000. That splits what two elements cause together equally between them, and would add up to the first part if second order were exact.", "Orbital moments are means over a site's atoms, projected on orthogonalised (Löwdin) atomic orbitals, in second variation, and positive where parallel to the atom's spin.", "The dipolar part is summed over the spin density of the run without spin–orbit coupling. It leaves out each atom's field on itself, taking an atom to be all the points that lie nearest to it.", "In its projected form, r²SCAN sees the spin density only along the direction that is being tested, so a tilt of the spins away from that direction has no exchange field.", "The finest k-mesh has 144 points, with a smearing of 0.05 eV. The directions are compared by their free energies at that smearing. The PAW data and the cutoff, of 528 eV, are the defaults of the DFT code.", "The remaining notes are on the crystal's structure and ground state.", "The crystal lies 65 meV per atom above another structure of this formula, one built by analogy with a form of K₄MnBr₆, in space group R-3c.", "The spins lie 7.6 Å or more apart and hardly couple, so they would be paramagnetic at all but the lowest temperatures."]}, "run_times": {"this_property": ["r²SCAN single point (22 atoms, 18 k-points, spin-polarised): 7 s on 8 vCPUs (Intel Xeon).", "NumPy and SciPy, dipolar sum over the spin density: 8 s on 8 vCPUs (Intel Xeon).", "r²SCAN single point with force-theorem magnetic anisotropy, continued from the converged state, 2 runs (22 atoms, 18 k-points, spin-polarised): 31 s and 70 s (144-point k-mesh for the non-self-consistent bands) on 8 vCPUs (Intel Xeon).", "Together these used 15 vCPU-minutes."]}}